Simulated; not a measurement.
{"series": "Core levels of the products of the adsorption of NF3 on the bare nonpolar faces of hexagonal semiconductors", "what_changes": "the compound", "about": "These values are gathered from the members' own records, and the series may have further members that aren't given here. A pair of members is compared in the methods that have both. The methods disagree on it if two put it in opposite orders, each by more than any stated margin, and it's otherwise too close to tell if one is within that margin. Signs are counted likewise. A percentage is null where the mean size is within the margin. Agreement between methods doesn't show that they're right.", "quantities": [{"quantity": "F 1s binding energy from the clean face's vacuum level, in eV", "methods_and_checks": ["Plane-wave PAW DFT in VASP 6.6.1, as the difference of total energies with and without a core hole, corrected on a surface for the hole's periodic images. Each functional takes the same structure, which r²SCAN+rVV10 in our DFT code relaxed, mostly from a learned potential's proposal. Each element's binding energies are tied to one measured line, so the functionals' agreement on their size shows little, and it's their changes between members that test them. The runs have a frozen core, and on our test molecules r²SCAN's 2p shifts of Al, Si, P and S were on average 6 to 7% larger than all-electron PySCF's, by up to 0.6 eV, and some metals' were off by as large a share or more. A small shift whose initial- and final-state parts nearly cancel can be off by a larger one. A member with unlike atoms of an element gives the sort that its note names. Unless the quantity names an element, that atom can be of another element from one member to the next, as the one that binds comes first. Outside metals each face has its own zero, its vacuum level, so a change of binding energy between faces includes that of their potentials, and spectra wouldn't show it as it stands. Members can differ in their site and coverage, and their own records have the known errors."], "members": [{"member": "bare AlN(10-10)", "note": "1s of F, bonded to Al of the surface; the mean of 1 at 688.40 and 2 at 688.98 in r²SCAN; its sort is unchecked against measurements", "r²SCAN": 688.78, "HSE06": 688.65, "PBEsol": 688.84}, {"member": "bare GaN(10-10)", "note": "1s of F, bonded to 2 Ga of the surface; its sort is unchecked against measurements", "r²SCAN": 690.55, "HSE06": 690.4, "PBEsol": 690.5}, {"member": "bare wurtzite ZnO(10-10)", "note": "1s of F, bonded to 2 Zn of the surface; its sort is unchecked against measurements", "r²SCAN": 688.95, "HSE06": 688.88, "PBEsol": 688.95}], "agreement": {"margin": 0.1, "all methods": {"on_each_member's_sign": {"agree": 3, "disagree": 0}, "on_each_pair's_order": {"agree": 3, "disagree": 0}}, "HSE06 against r²SCAN": {"on_each_member's_sign": {"agree": 3, "disagree": 0}, "on_each_pair's_order": {"agree": 3, "disagree": 0}, "mean_difference": -0.117, "mean_absolute_difference_as_percent_of_the_mean_size": 0.0, "mean_absolute_difference_in_changes_between_members_as_percent_of_their_mean_size": 4.5}, "PBEsol against r²SCAN": {"on_each_member's_sign": {"agree": 3, "disagree": 0}, "on_each_pair's_order": {"agree": 3, "disagree": 0}, "mean_difference": 0.00333, "mean_absolute_difference_as_percent_of_the_mean_size": 0.0, "mean_absolute_difference_in_changes_between_members_as_percent_of_their_mean_size": 6.2}}}, {"quantity": "shift from free NF3's F bonded to N, in eV", "methods_and_checks": ["Plane-wave PAW DFT in VASP 6.6.1, as the difference of total energies with and without a core hole, corrected on a surface for the hole's periodic images. Each functional takes the same structure, which r²SCAN+rVV10 in our DFT code relaxed, mostly from a learned potential's proposal. Each element's binding energies are tied to one measured line, so the functionals' agreement on their size shows little, and it's their changes between members that test them. The runs have a frozen core, and on our test molecules r²SCAN's 2p shifts of Al, Si, P and S were on average 6 to 7% larger than all-electron PySCF's, by up to 0.6 eV, and some metals' were off by as large a share or more. A small shift whose initial- and final-state parts nearly cancel can be off by a larger one. A member with unlike atoms of an element gives the sort that its note names. Unless the quantity names an element, that atom can be of another element from one member to the next, as the one that binds comes first. Outside metals each face has its own zero, its vacuum level, so a change of binding energy between faces includes that of their potentials, and spectra wouldn't show it as it stands. Members can differ in their site and coverage, and their own records have the known errors."], "members": [{"member": "bare AlN(10-10)", "note": "1s of F, bonded to Al of the surface; the mean of 1 at -6.40 and 2 at -5.82 in r²SCAN; counted from free NF3's F bonded to N; its sort is unchecked against measurements", "r²SCAN": -6.01, "HSE06": -6.2, "PBEsol": -5.94}, {"member": "bare GaN(10-10)", "note": "1s of F, bonded to 2 Ga of the surface; counted from free NF3's F bonded to N; its sort is unchecked against measurements", "r²SCAN": -4.24, "HSE06": -4.45, "PBEsol": -4.27}, {"member": "bare wurtzite ZnO(10-10)", "note": "1s of F, bonded to 2 Zn of the surface; counted from free NF3's F bonded to N; its sort is unchecked against measurements", "r²SCAN": -5.84, "HSE06": -5.97, "PBEsol": -5.82}], "agreement": {"margin": 0.1, "all methods": {"on_each_member's_sign": {"agree": 3, "disagree": 0}, "on_each_pair's_order": {"agree": 3, "disagree": 0}}, "HSE06 against r²SCAN": {"on_each_member's_sign": {"agree": 3, "disagree": 0}, "on_each_pair's_order": {"agree": 3, "disagree": 0}, "mean_difference": -0.177, "mean_absolute_difference_as_percent_of_the_mean_size": 3.3, "mean_absolute_difference_in_changes_between_members_as_percent_of_their_mean_size": 4.5}, "PBEsol against r²SCAN": {"on_each_member's_sign": {"agree": 3, "disagree": 0}, "on_each_pair's_order": {"agree": 3, "disagree": 0}, "mean_difference": 0.02, "mean_absolute_difference_as_percent_of_the_mean_size": 0.7, "mean_absolute_difference_in_changes_between_members_as_percent_of_their_mean_size": 5.6}}}, {"quantity": "shift from the substrate's own line, of a surface atom that the species has changed, in eV", "methods_and_checks": ["Plane-wave PAW DFT in VASP 6.6.1, as the difference of total energies with and without a core hole, corrected on a surface for the hole's periodic images. Each functional takes the same structure, which r²SCAN+rVV10 in our DFT code relaxed, mostly from a learned potential's proposal. Each element's binding energies are tied to one measured line, so the functionals' agreement on their size shows little, and it's their changes between members that test them. The runs have a frozen core, and on our test molecules r²SCAN's 2p shifts of Al, Si, P and S were on average 6 to 7% larger than all-electron PySCF's, by up to 0.6 eV, and some metals' were off by as large a share or more. A small shift whose initial- and final-state parts nearly cancel can be off by a larger one. A member with unlike atoms of an element gives the sort that its note names. Unless the quantity names an element, that atom can be of another element from one member to the next, as the one that binds comes first. Outside metals each face has its own zero, its vacuum level, so a change of binding energy between faces includes that of their potentials, and spectra wouldn't show it as it stands. Members can differ in their site and coverage, and their own records have the known errors."], "members": [{"member": "bare AlN(10-10)", "note": "2p3/2 of surface Al bonded to 3 N, and to F of the species; the mean of 1 at -0.23 and 2 at 0.64 in r²SCAN; its sort is unchecked against measurements", "r²SCAN": 0.35, "HSE06": 0.38, "PBEsol": 0.33}, {"member": "bare GaN(10-10)", "note": "2p3/2 of surface Ga bonded to 3 N, and to F of the species; the mean of 1 at -0.25 and 3 at 0.83 in r²SCAN; its sort is unchecked against measurements", "r²SCAN": 0.56, "HSE06": 0.63, "PBEsol": 0.51}, {"member": "bare wurtzite ZnO(10-10)", "note": "2p3/2 of surface Zn bonded to 3 O, and to F of the species; the mean of 2 at 0.21 and 1 at 0.73 in r²SCAN; its sort is unchecked against measurements", "r²SCAN": 0.38, "HSE06": 0.41, "PBEsol": 0.36}], "agreement": {"margin": 0.1, "all methods": {"on_each_member's_sign": {"agree": 3, "disagree": 0}, "on_each_pair's_order": {"agree": 2, "disagree": 0, "too_close_to_tell": 1}}, "HSE06 against r²SCAN": {"on_each_member's_sign": {"agree": 3, "disagree": 0}, "on_each_pair's_order": {"agree": 2, "disagree": 0, "too_close_to_tell": 1}, "mean_difference": 0.0433, "mean_absolute_difference_as_percent_of_the_mean_size": 10.1, "mean_absolute_difference_in_changes_between_members_as_percent_of_their_mean_size": 19.0}, "PBEsol against r²SCAN": {"on_each_member's_sign": {"agree": 3, "disagree": 0}, "on_each_pair's_order": {"agree": 2, "disagree": 0, "too_close_to_tell": 1}, "mean_difference": -0.03, "mean_absolute_difference_as_percent_of_the_mean_size": 7.0, "mean_absolute_difference_in_changes_between_members_as_percent_of_their_mean_size": 14.3}}}]}